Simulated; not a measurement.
{"formula": "CaRhF6", "space_group": "R-3", "property": "effective masses", "method": {"name": "r²SCAN without spin–orbit coupling or phonons, as the bare bands' conductivity masses, averaged over each edge's carriers at 300 K", "program": "The DFT code and BoltzTraP2 26.3.1"}, "notes": ["A carrier's mass is the harmonic mean over directions.", "The distance to the next band is the least at one k-point, among the states within 0.1 eV of the edge.", "A density-of-states mass is that of one band with both spins which would hold as many carriers.", "The moments are held in their order, which a real crystal may have lost at 300 K. Another order, even of nearly the same energy, can halve or double a heavy mass.", "Coordinates of k are in the reciprocal axes of the conventional cell.", "The remaining notes are on the crystal's structure and ground state.", "r²SCAN can choose the wrong magnetic order, or give one to a crystal that really has none."], "caution": "Some of these results are doubtful; see the notes after them.", "structure": {"cell": {"a": 5.253, "c": 14.627}, "sites": [["Ca", "3a", 0, 0, 0], ["Rh", "3b", 0, 0, 0.5], ["F", "18f", -0.0042, 0.2928, 0.4231]], "relaxed_in": "r²SCAN", "starting_structure": "a calculated one from the Materials Project"}, "values": {"electron_mass_mₑ": 8.5, "electron_masses_by_direction_mₑ": {"in the ab plane": 9.2, "along c": 7.2}, "electron_density_of_states_mass_mₑ": 4.0, "effective_density_of_conduction_states_at_300_K_per_cm3": 2e+20, "conduction_bottom_at": "Γ", "distance_to_the_next_conduction_band_of_its_spin_eV": 2.54, "distance_to_the_conduction_bottom_of_the_other_spin_eV": 2.34, "hole_mass_mₑ": 12, "hole_masses_by_direction_mₑ": {"in the ab plane": 11, "along c": 14}, "hole_density_of_states_mass_mₑ": 16, "effective_density_of_valence_states_at_300_K_per_cm3": 1.7e+21, "valence_top_at": "zone-boundary point k = (0.5, 0, 0.5)", "distance_to_the_next_valence_band_of_its_spin_eV": 0.0, "distance_to_the_valence_top_of_the_other_spin_eV": 0.34}, "ground_state": {"method": "r²SCAN", "program": "dft", "energy_above_hull_meV_per_atom": 0, "magnetic_order": "ferromagnetic", "kind_of_order_is_decided_in_this_method": false}, "notes_on_the_results": {"notes": ["The gap of these bands, 0.37 eV, is well under HSE06's, 2.23, so their edges may be other states than the real ones, or have other shapes.", "The remaining notes are on the crystal's structure and ground state.", "Learned potentials relaxed some other structures of this formula and put them higher, and DFT didn't calculate them, so one may still be lower.", "The magnetic order is undecided, since the lowest states are too close to rank with confidence.", "The gap depends on the order: in r²SCAN and on the same k-points, another state, with opposed spins and no net moment, has a gap that is 0.12 eV wider.", "Without a U, the gap in r²SCAN of a compound with moments on an open d shell can be several times too narrow.", "The ground state leaves out spin–orbit coupling, which is strong on Rh, and can change or remove the moments, and with them the order and any gap."], "on_the_method": {"known_error": "We have no test on magnets or on bands as narrow as its electrons' and holes', whose masses depend strongly on the functional, and whose real carriers often hop as small polarons."}}, "run_times": {"this_property": ["r²SCAN single point with band energies, 4 runs (8 atoms, 400 k-points, spin-polarised): from 8 s (bands at 78 k-points) to 23 s (bands at 306 k-points) on 16 vCPUs, summing to 62 s.", "r²SCAN single point with band energies (8 atoms, 400 k-points, bands at 14 k-points, spin-polarised): 26 s on 4 vCPUs (AMD EPYC).", "BoltzTraP2, band interpolation and Boltzmann transport (8 atoms, 5 bands, 358 irreducible k-points): 8 s on 4 vCPUs (Intel Xeon).", "Together these used 19 vCPU-minutes."]}}